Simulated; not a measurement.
{"formula": "Pb3Ga3Ge2SbO14", "space_group": "P321", "property": "lattice thermal conductivity", "of": {"temperature_K": 300}, "method": {"name": "harmonic phonons by finite displacements in r²SCAN", "program": "Our DFT code for the forces and phonopy 4.13 for the interpolation, with our own scripts for the force constants and sums", "known_error": "In our tests of r²SCAN, 11 of 136 crystals with a measured structure had an imaginary mode, and in 7 crystals whose lowest mode was at 20i to 73i cm⁻¹, VASP's lay within 9 cm⁻¹ of it."}, "notes": ["The vibrations are calculated without spin–orbit coupling, which can shift them with such heavy atoms.", "The remaining notes are on the crystal's structure and ground state.", "The gap in r²SCAN is typically 20 to 30% too narrow, by our tests.", "With spin–orbit coupling a gap in r²SCAN is usually too narrow, so it needn't be nearer the real one than the gap without."], "caution": "Some of these results are doubtful; see the notes after them.", "structure": {"cell": {"a": 8.465, "c": 5.126}, "sites": [["Pb", "3e", 0.4207, 0, 0], ["Ga", "3f", 0.7523, 0, 0.5], ["Ge", "2d", "1/3", "2/3", 0.4758], ["Sb", "1a", 0, 0, 0], ["O", "2d", "1/3", "2/3", 0.8114], ["O", "6g", 0.0903, 0.2164, 0.7692], ["O", "6g", 0.1655, 0.7041, 0.3308]], "relaxed_in": "r²SCAN", "starting_structure": "a calculated one from the Materials Cloud three-dimensional crystals database, as copied in the data set Massive Atomic Diversity"}, "values": {"conductivity_W_per_m_K": null}, "ground_state": {"method": "r²SCAN", "program": "our DFT code", "energy_above_hull_meV_per_atom": 0, "magnetic_order": "none"}, "notes_on_the_results": {"notes": ["No conductivity was calculated, since the Boltzmann equation needs every phonon to be real.", "There are imaginary modes at 3 of the 4 wavevectors that were calculated. The lowest calculated mode is 32i cm⁻¹ at M. It has 68% of its kinetic energy on Pb and 23% on O, and moves the atoms mostly perpendicular to c. O moves furthest. So the crystal would distort at 0 K, unless zero-point motion prevents it. Heat can make such a structure stable, which harmonic phonons can't show."]}, "run_times": {"this_property": ["Our DFT code, r²SCAN single point (23 atoms, 72 k-points): 32 s on 4 vCPUs (AMD EPYC).", "Our DFT code, r²SCAN single point, 109 runs: from 7 s (23 atoms, 72 k-points) to 39 s (46 atoms, 36 k-points) on 16 vCPUs, summing to 43 min.", "Our DFT code, r²SCAN DFPT permittivity and Born charges with their ground state (23 atoms, 36 k-points, further k-points of its own for the field's response): 18 s on 16 vCPUs (AMD EPYC).", "phonopy, phonon spectrum and thermal properties from given force constants (23 atoms): 8 s on 4 vCPUs (AMD EPYC).", "phonopy, phonon density of states from given force constants (23 atoms): 5 s on 4 vCPUs (AMD EPYC).", "Together these used 12 vCPU-hours."]}}